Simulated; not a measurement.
{"step": "acac* + O* → CH3C(O)CHC(CH2)O* + OH*", "abbreviations": {"acac": "acetylacetonate, C5H7O2"}, "face": "Ru(10-15)", "about": "Part of a network of reactions for the thermal atomic layer deposition of Ru on itself. The slab was cut from the crystal at rev-vdW-DF2's lattice (a = 2.711, c = 4.276 Å), and is 7.2 Å thick, with its lowest 50% of atoms held. It has narrow (0001) terraces, between steps of both close-packed sorts. In rev-vdW-DF2's tests of this slab with Cl, CO and an adatom, a finer k-mesh than the energies' moved an energy of adsorption by up to 0.01 eV (0.6%), a wider cell (where the site was the same) by 0.01 eV (0.6%), and more held layers by 0.13 eV (7.0%), where the percentages are of those energies' mean size.", "method": "Plane-wave PAW DFT in our DFT code. rev-vdW-DF2 made the structures and vibrations, from starts that learned potentials proposed, and r²SCAN+rVV10, optB88-vdW and RPBE are single points on those structures. optB88-vdW is close kin to rev-vdW-DF2, so their agreement shows little, and RPBE has no dispersion, so it binds large fragments too weakly. A star marks what is adsorbed. Each fragment is alone in its cell on a clean face, where a film that grows is crowded and rough. Energies are electronic, with no zero-point energy unless they say so. The slab is Ru80, with its lowest 40 atoms held, in a cell of 1.35 nm² by 25 Å, with a dipole correction. Its k-mesh is 2×2 shifted for structures and 3×3 for energies, which are extrapolated from a Gaussian smearing of 0.2 eV. Each energy had a search for lower electronic states. rev-vdW-DF2's also tested for a magnet, and the other methods have spin only where it found one. Wavenumbers are with the slab held still, so by the reduced mass the stretch of a bond to one of its atoms is too low, by up to about half where that atom is much the lighter. Reactants and products are each at their lowest found, and apart, from runs that aren't among those timed here. Atoms count as bonded within 1.22 times the sum of their covalent radii plus 0.1 Å, and hollows of different stacking aren't told apart.", "search": "The learned potential PET-MAD began 18 scans and 40 guesses with the bonds half made, and refined the lowest, which it also tried at 24 other places. Another learned potential climbed from 32 copies of the lowest tops. DFT tried 3 of the lowest paths, and a lower one may exist. Moves between sites and conformers are taken to be faster than the step. One calculator jumped between all these structures, which is the likely cause of any warning on its trajectory's energy.", "known_errors": ["Against 15 barriers of small molecules on Ru, Rh, Ir and NiAl, derived from measurements (three are those of functionals that match molecular beams, one of them RPBE), the mean absolute error was 0.41 eV (46% of the mean size) in rev-vdW-DF2, 0.50 (55%) in r²SCAN+rVV10, 0.35 (39%) in optB88-vdW and 0.16 (18%) in RPBE. On average rev-vdW-DF2 put the 7 from the gas 0.56 eV (77%) too low, the 5 splittings on the surface 0.29 eV (31%) too low and the 3 recombinations 0.28 eV (22%) too high. In rev-vdW-DF2, 29 differences between them of over 0.2 eV (0.87 on average) were 58% off, and 86% had the right sign. So rev-vdW-DF2 missed our pass mark (0.2 eV and 25%, with differences under 50% off and 85% right in sign). RPBE met it. Trends between faces are barely tested. No measured case had a halogen, a precursor or a large ligand, or was on Mo or a silicide.", "A random 162 steps were searched again on PET-MAD alone, about three times as hard and from another seed. In rev-vdW-DF2 its top was over 0.1 eV lower (about 14% of a typical barrier) in 24, and that much higher in 11. Only 10 of the lower ones were converged saddles that lead to the products, and those were at most 0.5 eV lower.", "As a test of the program alone, VASP made r²SCAN+rVV10 single points on the same structures for 1099 steps of smaller fragments without spin. Its barriers differed from our DFT code's by a mean 0.004 eV (0.6% of their mean size), and by at most 0.03."], "outcome": "The top is a saddle that was converged on DFT's forces, with a negative curvature along its mode. DFT relaxations from its two sides gave the structures before and after it. Those could stop at 0.05 eV/Å, so either may be a shelf and no true minimum.", "top_above_the_reactants_eV": {"rev-vdW-DF2": 1.38, "r²SCAN+rVV10": 1.46, "optB88-vdW": 1.4, "RPBE": 1.5, "range": "0.12 eV, 8% of their mean size (0.08 eV without RPBE)"}, "reaction_energy_eV": {"rev-vdW-DF2": 0.08, "r²SCAN+rVV10": 0.0, "optB88-vdW": 0.11, "RPBE": 0.47, "range": "0.47 eV, 285% of their mean size (0.11 eV without RPBE)", "signs": "too near zero to tell"}, "rates": {"about": "By transition-state theory, at kT/h over the highest in free energy of the top and the two sides, with no tunnelling, diffusion or count of equivalent paths. Where two fragments meet, a constant is per site, and is to be multiplied by both coverages. The adsorbate's atoms vibrate harmonically on a rigid slab, with imaginary modes and those under 50 cm⁻¹ raised to that, which understates the entropy of what is loosely bound.", "°C": [200, 300, 400], "forward": {"rev-vdW-DF2_zero_point_change_to_the_top_eV": -0.16, "rev-vdW-DF2_prefactor_over_the_top_at_300_°C_per_s": "1.9e+12", "log10_rate_constant_per_s": {"rev-vdW-DF2": [-0.7, 1.6, 3.2], "r²SCAN+rVV10": [-1.6, 0.8, 2.6], "optB88-vdW": [-1.0, 1.3, 3.0], "RPBE": [-2.1, 0.5, 2.3], "range": [1.4, 1.1, 0.9], "range_without_RPBE": [0.9, 0.8, 0.6]}}, "backward": {"rev-vdW-DF2_zero_point_change_to_the_top_eV": -0.12, "rev-vdW-DF2_prefactor_over_the_top_at_300_°C_per_s": "3.7e+12", "log10_rate_constant_per_s": {"rev-vdW-DF2": [0.1, 2.3, 3.8], "r²SCAN+rVV10": [-1.7, 0.8, 2.6], "optB88-vdW": [0.1, 2.3, 3.8], "RPBE": [2.9, 4.6, 5.8], "range": [4.6, 3.8, 3.2], "range_without_RPBE": [1.8, 1.5, 1.2]}}}, "in_rev-vdW-DF2": {"apart": {"acac*": "O to 1 Ru (×2); C to 1 Ru (×2)", "O*": "O to 2 Ru", "CH3C(O)CHC(CH2)O*": "C to 1 Ru (×2); O to 1 Ru (×2)", "OH*": "O to 2 Ru"}, "along_the_path": {"before": {"eV_against_the_top_on_the_structures_mesh": -1.41, "parting_C1–H3_Å": 1.1, "forming_H3–O15_Å": 3.44, "bonded": "O to 1 Ru (×2); C to 1 Ru (×2); O to 2 Ru"}, "top": {"eV_against_the_top_on_the_structures_mesh": 0.0, "parting_C1–H3_Å": 1.48, "forming_H3–O15_Å": 1.21, "bonded": "O to 1 Ru (×2); C to 1 Ru (×2); O to 2 Ru"}, "after": {"eV_against_the_top_on_the_structures_mesh": -1.16, "parting_C1–H3_Å": 2.68, "forming_H3–O15_Å": 0.98, "bonded": "C to 1 Ru (×4); O to 1 Ru (×2); O to 2 Ru"}}, "at_the_top": {"bonds_to_the_slab_Å": {"O6–Ru(s)": [2.03], "C7–Ru(s)": [2.2], "C9–Ru(s)": [2.17], "O14–Ru(s)": [2.01], "O15–Ru(s)": [1.97, 2.03]}, "own_bonds_Å": {"C1–C5": 1.43, "C5–O6": 1.32, "C5–C7": 1.48, "C7–C9": 1.46, "C9–C10": 1.5, "C9–O14": 1.35, "H3–O15": 1.21}, "bader_charge_e": -1.51, "bader_charges_e": {"C1": -0.18, "C5": 0.66, "O6": -1.09, "C7": -0.15, "C9": 0.51, "C10": 0.03, "O14": -1.0, "O15": -0.96}, "work_function_eV": {"clean": 4.87, "with_it": 4.79}, "d_band_centre_of_the_bonded_atoms_when_clean_eV": -1.34, "largest_move_of_a_slab_atom_Å": 0.15, "wavenumbers_cm-1": "1485i 67 91 117 146 179 184 219 245 294 304 318 356 381 429 467 532 539 595 637 667 774 866 914 947 973 987 995 1129 1194 1218 1224 1244 1279 1344 1353 1417 1424 1436 2927 2986 2993 2997 3062 3076", "structure_Å": "C1 0.00 0.00 2.49; H2 -0.12 0.96 3.00; H3 1.11 0.54 1.66; H4 0.63 -0.73 3.01; C5 -1.23 -0.51 1.99; O6 -2.24 0.30 1.79; C7 -1.41 -1.96 1.71; H8 -0.48 -2.54 1.76; C9 -2.62 -2.74 1.93; C10 -3.81 -2.28 2.72; H11 -4.73 -2.70 2.28; H12 -3.73 -2.66 3.75; H13 -3.88 -1.18 2.74; O14 -2.52 -4.09 1.81; O15 2.20 0.93 1.31; Ru(s) -2.93 0.47 -0.12; Ru(s) -2.53 -2.21 -0.17; Ru(s) -2.26 -4.83 -0.04; Ru(s) 2.69 2.47 0.08; Ru(s) 3.04 -0.33 0.05"}}, "run_times": ["a search for a fragment's poses with the learned potential PET-MAD (94 atoms): 1,312 s on 16 vCPUs (Intel Xeon).", "a search for a step's saddles with the learned potential PET-MAD (95 atoms): 2,914 s on 16 vCPUs (Intel Xeon).", "rev-vdW-DF2 search for a saddle and its ends in our DFT code, with the learned potential PET-MAD choosing the steps (95 atoms): 1,572 s on 16 vCPUs (AMD EPYC).", "rev-vdW-DF2 relaxation of a slab in our DFT code (80 atoms): 45 s on 16 vCPUs (AMD EPYC).", "rev-vdW-DF2 single point on a slab in our DFT code, with a search for lower electronic states, 3 runs (80 to 95 atoms): 31 to 1,594 s each on 16 vCPUs (AMD EPYC, Intel Xeon).", "r²SCAN+rVV10 single point on a slab in our DFT code, with a search for lower electronic states, 2 runs (80 to 95 atoms): 170 to 315 s each on 16 vCPUs (AMD EPYC, Intel Xeon).", "optB88-vdW single point on a slab in our DFT code, with a search for lower electronic states, 2 runs (80 to 95 atoms): 45 to 73 s each on 16 vCPUs (AMD EPYC).", "RPBE single point on a slab in our DFT code, with a search for lower electronic states, 2 runs (80 to 95 atoms): 39 to 78 s each on 16 vCPUs (AMD EPYC, Intel Xeon).", "searches for saddles and their ends with a learned potential, and not DFT (95 atoms): 30 s on one shared H100.", "rev-vdW-DF2 force constants of an adsorbate by finite differences in our DFT code, 3 runs (95 atoms): 1,376 to 2,850 s each on 16 vCPUs (Intel Xeon)."]}